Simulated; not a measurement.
{"property": "how strain changes a hop's barrier", "host": "zinc-blende GaSb", "formula": "GaSb", "defect": "an interstitial Ca", "symbol": "Ca_i", "method": "Plane-wave PAW DFT, in a supercell of 256 sites with one k-point away from Γ, Gaussian smearing of 0.01 eV and no symmetry, at 0 K and without vibrations, dispersion or spin–orbit coupling. The starts are the lowest form and the highest saddle of the lowest path for long-range travel that a search with elastic bands had found in r²SCAN, without strain and with an older build. r²SCAN relaxed the atoms to 0.005 eV/Å without strain, and to 0.01 at each strain of the series. The saddle, to twice those forces, came from a minimum-mode search that tested its curvature and order once but not its ends, and was mostly followed by relaxations across that mode and our own Newton steps along it. HSE06 and PBEsol each moved the atoms again, without strain. Each method has its own lattice and elastic constants, and its cutoff's middle is 450 eV in r²SCAN, 390 eV in HSE06 and 390 eV in PBEsol. Each relaxed cell was searched for lower electronic states. A strained one starts from the unstrained structure and magnetic order, so another form may come lower under strain. Dipoles come from the stress less the perfect supercell's, averaged over the defect's own symmetry. Charged formation energies have Kumagai and Oba's correction, with r²SCAN's static permittivity and its slope in the strain. Their dipoles take the band edge's own slope, in place of the program's estimated offset. A barrier is a plain difference of energies.", "known_error": "This kind missed its check against measurements. The main methods missed five measured migration volumes, all small, by 93% of their mean size on average. Only one was in a host with a gap, germanium, where r²SCAN has the right sign but over twice the size. No saddle's anisotropy was checked. A migration volume can depend on the supercell's size, mostly in oxides and Ge. In r²SCAN a larger supercell changed 13 of 77 migration volumes by over 10% and 0.5 Å³, with a median of 19% among those. Ten of them were among the 32 in oxides, and two among the five in Ge.", "definitions": "Strain and stress are positive in tension. The conventional cell's a lies along x and its b in the plane of x and y, and tensors are listed as xx, yy, zz, yz, xz and xy. The elastic dipole is minus the formation energy's slope in the strain, with the atoms' chemical potentials fixed. The relaxation volume is that energy's slope in the pressure, where 1 Å³ is 6.24 meV/GPa. It's the crystal's change of volume at a fixed number of sites. An atom's listed neighbours are only its nearest, and may leave out bonds that are over about a tenth longer. A charged defect's values depend on where its electrons go, and have the Fermi level tied to the valence band's top unless they name the conduction band. Where a strain splits either edge, dipoles and slopes take its mean. The barrier is the saddle's energy over the lowest form's, which needn't lie beside it, and leaves out the defect's formation. The migration dipole is the saddle's less the mean over the lowest form's orientations, and a positive migration volume means that pressure raises the barrier. Under biaxial strain the crystal is a film on the named plane with a free face, and under uniaxial stress a bar along the named direction with free sides, both by linear elasticity. Slopes are for the printed orientation under each equivalent plane or direction. The series takes at each sign the one that lowers the energy most, as if the defect could turn, and does so for the form and the saddle separately, so it gives the easiest copy of this hop, which needn't be enough for long-range travel. The barrier's slopes hold only while a strain splits the lowest form's orientations by less than kT.", "notes": ["This charge needn't be the stable one at a given Fermi level."], "host_crystal": {"space_group": "F-43m", "a_b_c_Å": {"r²SCAN": [6.132, 6.132, 6.132], "HSE06": [6.141, 6.141, 6.141], "PBEsol": [6.111, 6.111, 6.111]}, "volume_per_atom_Å3": {"r²SCAN": 28.82, "HSE06": 28.94, "PBEsol": 28.53}, "bulk_modulus_GPa": {"r²SCAN": 54, "HSE06": 54, "PBEsol": 48}, "elastic_constants_in_r²SCAN_GPa": {"C11": 87, "C12": 37, "C44": 44}, "band_gap_eV": {"r²SCAN": 0.42, "HSE06": 0.73}, "gap_under_pressure_meV_per_GPa": {"r²SCAN": 141.1, "HSE06": 153.1}}, "lowest_form": {"charge": 2, "net_spin_μB": 0, "structure_in_r²SCAN": {"point_group_within_0.04_Å": "-43m", "in_words": "One Ca lies between the sites, with 4 Ga at 2.87 to 2.88 Å and 6 Sb at 3.14 Å.", "nearest_atoms_Å": ["Ca 0.00 0.00 0.00", "Ga -1.66 -1.66 -1.66", "Ga 1.66 -1.66 1.66", "Ga -1.66 1.66 1.66", "Ga 1.66 1.66 -1.66", "Sb 0.00 0.00 3.14", "Sb 0.00 0.00 -3.14", "Sb 0.00 -3.14 0.00", "Sb 3.14 0.00 0.00", "Sb -3.14 0.00 0.00", "Sb 0.00 3.14 0.00"]}, "Bader_charges_and_volumes_in_r²SCAN": "Ca +1.31 e and 13.1 Å³; the perfect host's Ga +0.38 e and 20.9 Å³; the perfect host's Sb -0.38 e and 36.8 Å³", "elastic_dipole_eV": {"r²SCAN": [10.6, 10.6, 10.6, 0.0, 0.0, 0.0], "HSE06": [10.2, 10.2, 10.2, 0.0, 0.0, 0.0]}, "relaxation_volume_Å3": {"r²SCAN": 31.6, "HSE06": 30.6}, "relaxation_volume_with_the_Fermi_level_at_the_conduction_band_Å3": {"r²SCAN": 76.8, "HSE06": 79.7}}, "saddle": {"charge": 2, "net_spin_μB": 0, "structure_in_r²SCAN": {"point_group_within_0.04_Å": "3m", "in_words": "One Ca lies between the sites, with 3 Sb at 2.83 Å and 3 Ga at 2.85 Å. The host's other largest moves are Sb by 0.31 Å, Sb by 0.31 Å and Sb by 0.31 Å.", "nearest_atoms_Å": ["Ca 0.00 0.00 0.00", "Sb 0.96 0.96 2.49", "Sb 0.96 -2.49 -0.96", "Sb -2.49 0.96 -0.96", "Ga -0.82 -0.82 -2.60", "Ga 2.60 -0.82 0.82", "Ga -0.82 2.60 0.82"]}, "Bader_charges_and_volumes_in_r²SCAN": "Ca +1.31 e and 13.9 Å³", "elastic_dipole_eV": {"r²SCAN": [13.5, 13.5, 13.5, 3.4, 3.4, -3.4], "HSE06": [13.2, 13.2, 13.2, 3.4, 3.4, -3.4]}, "relaxation_volume_Å3": {"r²SCAN": 40.5, "HSE06": 39.6}, "relaxation_volume_with_the_Fermi_level_at_the_conduction_band_Å3": {"r²SCAN": 85.7, "HSE06": 88.6}}, "hop": {"largest_moves_between_its_ends": "Ca by (-1.5, -1.5, 1.5) Å", "barrier_eV": {"r²SCAN": 1.47, "HSE06": 1.48, "PBEsol": 1.38}, "migration_dipole_eV": {"r²SCAN": [3.0, 3.0, 3.0, 3.4, 3.4, -3.4], "HSE06": [3.0, 3.0, 3.0, 3.4, 3.4, -3.4], "PBEsol": [2.7, 2.7, 2.7, 3.1, 3.1, -3.1]}, "migration_volume_Å3": {"r²SCAN": 8.8, "HSE06": 8.9, "PBEsol": 9.0}, "slopes_of_the_barrier": {"meV_per_%_of_biaxial_strain": {"(0 0 1), (0 1 0), (1 0 0)": {"r²SCAN": -34, "HSE06": -35, "PBEsol": -29}}, "meV_per_%_of_strain_under_uniaxial_stress": {"[1 1 0], [1 0 -1], [0 1 -1]": {"r²SCAN": 19, "HSE06": 18, "PBEsol": 19}, "[1 -1 0], [0 1 1], [1 0 1]": {"r²SCAN": -52, "HSE06": -52, "PBEsol": -46}}}, "classical_rates_with_an_assumed_prefactor_of_1e13_per_s": {"at_400_°C": {"log10_of_hops_per_s": {"r²SCAN": 2.0, "HSE06": 1.9, "PBEsol": 2.6}, "factor_at_1_GPa_of_pressure": {"r²SCAN": 0.39, "HSE06": 0.38, "PBEsol": 0.38}, "range_of_the_methods_in_decades": 0.7}}}, "agreement_of_the_methods": "Each of the defect's volumes and slopes has 2 to 3 methods. Of the 8 that aren't close to zero, they agree on every sign, and their range is a median 3% of the largest size.", "series_in_r²SCAN": {"hydrostatic_pressure": {"volume_change_%": [-1.5, 0.0, 1.5], "pressure_GPa": [0.83, 0.0, -0.77], "lowest_form": {"mean_distance_from_Ca_to_its_4_nearest_Ga_Å": [2.861, 2.875, 2.888]}, "saddle": {"mean_distance_from_Ca_to_its_3_nearest_Sb_Å": [2.824, 2.834, 2.844]}, "barrier_eV": [1.517, 1.472, 1.428]}, "biaxial_strain_on_(0 0 1)_unless_another_is_named": {"strain_%": [-2.0, -1.0, 0.0, 1.0, 2.0], "stress_GPa": [-1.99, -0.96, 0.0, 0.89, 1.71], "volume_change_per_unit_strain": 1.15, "lowest_form": {"mean_distance_from_Ca_to_its_4_nearest_Ga_Å": [2.854, 2.865, 2.875, 2.884, 2.895]}, "saddle": {"mean_distance_from_Ca_to_its_3_nearest_Sb_Å": [2.819, 2.826, 2.834, 2.842, 2.85]}, "barrier_eV": [1.528, 1.503, 1.472, 1.436, 1.394]}, "uniaxial_stress_along_[1 1 0]_unless_another_is_named": {"strain_%": [-1.0, 0.0, 1.0], "stress_GPa": [-0.92, 0.0, 0.87], "volume_change_per_unit_strain": 0.56, "lowest_form": {"mean_distance_from_Ca_to_its_4_nearest_Ga_Å": [2.87, 2.875, 2.88]}, "saddle": {"direction": ["[1 1 0]", null, "[1 -1 0]"], "mean_distance_from_Ca_to_its_3_nearest_Sb_Å": [2.833, 2.834, 2.841]}, "barrier_eV": [1.452, 1.472, 1.421]}}, "run_times": ["r²SCAN relaxation and search for lower states of the perfect supercell, in the DFT code (256 atoms): 336 s on 32 vCPUs (Intel Xeon).", "r²SCAN relaxation and search for lower states, in the DFT code (257 atoms): 727 s on 32 vCPUs (AMD EPYC 9755).", "r²SCAN relaxations and searches for lower states under strain of the perfect supercell, in the DFT code, 4 runs (256 atoms): 1,083 to 1,959 s each on 32 vCPUs (AMD EPYC 9755).", "r²SCAN relaxations and searches for lower states under strain, in the DFT code (257 atoms): 5,306 s on 32 vCPUs (AMD EPYC 9755).", "r²SCAN saddle search and search for lower states, in the DFT code (257 atoms): 2,277 s on 32 vCPUs (Intel Xeon 6975P-C).", "r²SCAN saddle searches and searches for lower states under strain, in the DFT code (257 atoms): 5,619 s on 32 vCPUs (AMD EPYC 9755).", "HSE06 relaxation and search for lower states of the perfect supercell, in the DFT code (256 atoms): 101 s on one H100.", "HSE06 relaxation and search for lower states, in the DFT code (257 atoms): 105 s on one H100.", "HSE06 saddle search and search for lower states, in the DFT code (257 atoms): 106 s on one H100.", "PBEsol relaxation and search for lower states of the perfect supercell, in the DFT code (256 atoms): 371 s on 32 vCPUs (AMD EPYC 9755).", "PBEsol relaxation and search for lower states, in the DFT code (257 atoms): 412 s on 32 vCPUs (AMD EPYC 9755).", "PBEsol saddle search and search for lower states, in the DFT code (257 atoms): 438 s on 32 vCPUs (AMD EPYC 9755)."]}